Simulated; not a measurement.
{"material": "ZrO2 with Sc on 6.25% of the cation sites and compensating vacancies on 1.56% of the O sites, as a (001) film at -2% biaxial strain", "wanted": "its permittivity, stiffness and piezoelectric constants", "series": ["Fluorite oxides with 2 Sc on cation sites and 1 anion vacancy, in a cell of 32 formula units, as a (001) film at -2% strain: the host changes", "ZrO2 with 2 X on cation sites and 1 anion vacancy, in a cell of 32 formula units, as a (001) film at -2% strain: the element X changes", "ZrO2 with 2 Sc on cation sites and 1 anion vacancy, in a cell of 32 formula units, as a (001) film: the strain changes", "ZrO2 with 2n Sc on cation sites and n anion vacancies, in a cell of 32 formula units, as a (001) film at -2% strain: the number n changes"], "method": "Plane-wave PAW DFT in our DFT code, at 0 K, in a neutral periodic cell of 32 formula units, Zr30Sc2O63, with a smooth cutoff centred at 570 eV (510 in HSE06). Structures were searched with the learned potential PET-MAD, and relaxed on the forces of r²SCAN+rVV10. The cations are in one fixed quasi-random arrangement. Vacancies and guest anions are on the lowest sites that a search of each stress-free phase found. The search for the tetragonal phase leans against forms in which Hf and Zr lose their eighth bond, so such a form can lie lower. The film is a bulk cell with no surfaces, whose plane is held at this strain from the same composition's stress-free polar phase (positive is tensile). It can stretch and shear out of that plane. The other phases are clamped to that plane, each in the lowest of the orientations that fit it best. One that wasn't found may last in an orientation that fits less well. Values in r²SCAN, PBEsol and LDA are each relaxed again in that functional, on its own lattice. Gaps are between the last filled and the first empty level on four k-points that include Γ, after a search for lower electronic states, and HSE06's are on the r²SCAN+rVV10 structures. Optical permittivities and Born charges are by perturbation theory, on k-points that our DFT code refines. The ions' harmonic response, the stiffness and the Berry phases are by finite differences on the k-point (¼, ¼, ¼).", "definitions": "Permittivities are relative and at fixed strain, stiffnesses are at fixed field, and piezoelectric constants are the proper ones. All are those of one domain, with no part from moving walls, hopping defects or a change of phase. Axes 1, 2 and 3 are x, y and z, which lie along or near each cell's a, b and c. In the polar phase a is the long axis, and c points along the polarisation as counted from the fluorite structure. The tetragonal phase has a cell like the fluorite's, and its fourfold axis is that of its largest shift, which is usually a. d33f is along the normal of the film, with the plane across it clamped. A mean is a third of the trace. Stiffnesses are the slopes of the stress in the strained state, and C13 is that of σ3. The effective polar frequency is that at which one vibration with all the Born charges' strength would give the ions' part of the permittivity. The shifts are means along axis 3, for a field or a strain along it, and linearity is tested only there. Coordinations are Hoppe's effective ones.", "known_errors": ["Mean errors of r²SCAN+rVV10 against measurements at room temperature, with marks that were set beforehand: monoclinic and polar fluorites' static permittivity, 17% on 4 values (mark 25%); bulk yttria-stabilised zirconia's static permittivity, 21% on 4 values (mark 20%) and 44% on 1 change with doping, which misses; doped tetragonal and cubic films' static permittivity, 41% on 6 values (mark 25%), which misses; yttria-stabilised zirconia's optical permittivity, 9% on 1 value (mark 10%).", "For HfO2 and its alloys alone, the sizes were off by these amounts: static permittivity −31 to +145% (8 values).", "For ZrO2 and its alloys alone, the sizes were off by these amounts: static permittivity −11 to +27% (6 values); optical permittivity +9% (1 value).", "Laboratories differ by up to about half on these permittivities. Stiffnesses, piezoelectric constants, strained films and uncompensated vacancies weren't checked against measurements.", "Against denser k-meshes, in one or two doped cells, the semilocal permittivities, stiffnesses and e33 moved by 0.2% at most, and the shears' e by under 2%, but the one k-point splits tetragonal HfO2's two equal principal values by up to 6%.", "In 16 polar cells VASP, along our DFT code's patterns of shifts, differed on average by 2.9% in the ions' part of ε33, 3.7% in e33 and 0.6% in C33.", "In 3 doped hafnias, the standard deviation between two or three quasi-random arrangements was 0 to 2% in the monoclinic phase's mean static permittivity, 1 to 5% in the polar one's, 18 to 39% in the tetragonal one's and 7 to 43% in e33.", "In 5 doped zirconias, the standard deviation between two or three quasi-random arrangements was 0 to 1% in the monoclinic phase's mean static permittivity, 1 to 10% in the polar one's, 2 to 7% in the tetragonal one's and 3 to 32% in e33."], "doubts": ["Some of these results are doubtful; see the notes after them."], "phases": {"polar orthorhombic (Pca2₁)": {"mean_static_permittivity": {"r²SCAN+rVV10": 23.5, "r²SCAN": 24.0, "PBEsol": 24.7, "LDA": 23.6}, "static_permittivity_normal_to_the_film": {"r²SCAN+rVV10": 26.9, "r²SCAN": 27.4, "PBEsol": 27.8, "LDA": 27.0}, "static_permittivity_11_22_33": {"r²SCAN+rVV10": [19.8, 23.7, 26.9], "r²SCAN": [20.3, 24.3, 27.4], "PBEsol": [20.9, 25.4, 27.8], "LDA": [19.8, 24.1, 27.0]}, "mean_optical_permittivity": {"r²SCAN+rVV10": 5.01, "r²SCAN": 4.99, "PBEsol": 5.46, "LDA": 5.45}, "e33_C_per_m2": {"r²SCAN+rVV10": -0.76, "r²SCAN": -0.55, "PBEsol": -0.7, "LDA": -0.95}, "e31_C_per_m2": {"r²SCAN+rVV10": -0.53, "r²SCAN": -0.68, "PBEsol": -0.47, "LDA": -0.13}, "e32_C_per_m2": {"r²SCAN+rVV10": -1.87, "r²SCAN": -1.78, "PBEsol": -1.76, "LDA": -1.8}, "e15_C_per_m2": {"r²SCAN+rVV10": -0.01, "r²SCAN": -0.04, "PBEsol": -0.01, "LDA": 0.06}, "e24_C_per_m2": {"r²SCAN+rVV10": 0.86, "r²SCAN": 0.85, "PBEsol": 0.9, "LDA": 0.96}, "d33f_pm_per_V": {"r²SCAN+rVV10": -1.85, "r²SCAN": -1.32, "PBEsol": -1.75, "LDA": -2.28}, "C11_C22_C33_GPa": {"r²SCAN+rVV10": [426, 388, 410], "r²SCAN": [415, 389, 411], "PBEsol": [411, 376, 398], "LDA": [433, 394, 417]}, "C23_C13_C12_GPa": {"r²SCAN+rVV10": [148, 136, 196], "r²SCAN": [148, 130, 188], "PBEsol": [146, 135, 192], "LDA": [155, 150, 211]}, "C44_C55_C66_GPa": {"r²SCAN+rVV10": [83, 92, 132], "r²SCAN": [82, 88, 128], "PBEsol": [77, 87, 125], "LDA": [79, 93, 132]}, "gap_eV": {"r²SCAN+rVV10": 3.78, "r²SCAN": 3.85, "PBEsol": 3.38, "LDA": 3.35, "HSE06": 4.91}, "lattice_constants_A": {"r²SCAN+rVV10": [5.155, 4.959, 5.162], "r²SCAN": [5.171, 4.969, 5.174], "PBEsol": [5.141, 4.949, 5.151], "LDA": [5.097, 4.915, 5.115]}, "what_explains_them_in_r²SCAN+rVV10": {"angles_deg": [89.9, 89.8, 90.0], "volume_per_cation_site_A3": 32.99, "density_g_per_cm3": 6.032, "by_element": {"Sc": {"coordination": 6.3, "bond_A": 2.122, "bader_charge_e": 2.11, "mean_born_charge_e": 3.95, "shift_against_O_pm_per_MV_per_cm": 1.07, "shift_against_O_pm_per_percent_of_strain": -0.9}, "Zr": {"coordination": 6.7, "bond_A": 2.127, "bader_charge_e": 2.68, "mean_born_charge_e": 5.35, "shift_against_O_pm_per_MV_per_cm": 0.89, "shift_against_O_pm_per_percent_of_strain": -0.74}, "O": {"coordination": 3.4, "bond_A": 2.125, "bader_charge_e": -1.34, "mean_born_charge_e": -2.68}}, "mean_stress_in_the_plane_GPa": -9.6, "anions'_mean_polar_shift_A": 0.286, "vacancies'_and_guest_anions'_sites": [{"what": "anion vacancy", "bonded_sites": ["Sc", "Zr", "Zr"], "nearest_dopant_A": 2.0}], "effective_polar_frequency_per_cm": 321, "ions'_part_of_the_permittivity_33": {"linear": 22.0, "between fields of ±1 MV/cm": 22.0}, "with_the_ions_clamped": {"e33_C_per_m2": 0.66, "C33_GPa": 438}, "ions'_part_of_e33_C_per_m2": {"linear": -1.42, "between strains of ±0.5%": -1.42}}}, "tetragonal (P4₂/nmc)": {"orientation": "It has its fourfold axis in the film's plane.", "mean_static_permittivity": {"r²SCAN+rVV10": 36.2, "r²SCAN": 39.8, "PBEsol": 39.2, "LDA": 33.7}, "static_permittivity_normal_to_the_film": {"r²SCAN+rVV10": 47.5, "r²SCAN": 53.7, "PBEsol": 51.4, "LDA": 41.8}, "static_permittivity's_principal_values": {"r²SCAN+rVV10": [19.4, 41.2, 48.1], "r²SCAN": [19.3, 45.7, 54.5], "PBEsol": [20.9, 44.7, 52.1], "LDA": [21.3, 37.7, 42.1]}, "mean_optical_permittivity": {"r²SCAN+rVV10": 5.08, "r²SCAN": 5.06, "PBEsol": 5.56, "LDA": 5.56}, "gap_eV": {"r²SCAN+rVV10": 4.44, "r²SCAN": 4.47, "PBEsol": 3.88, "LDA": 3.85, "HSE06": 5.57}, "lattice_constants_A": {"r²SCAN+rVV10": [5.155, 4.959, 5.114], "r²SCAN": [5.171, 4.969, 5.127], "PBEsol": [5.141, 4.949, 5.1], "LDA": [5.097, 4.915, 5.057]}, "share_of_Hf_and_Zr_with_eight_bonds_of_those_that_vacancies_allow": {"r²SCAN+rVV10": 1.0, "r²SCAN": 1.0, "PBEsol": 1.0, "LDA": 1.0}, "what_explains_them_in_r²SCAN+rVV10": {"angles_deg": [89.8, 90.0, 90.0], "volume_per_cation_site_A3": 32.68, "density_g_per_cm3": 6.089, "by_element": {"Sc": {"coordination": 6.3, "bond_A": 2.136, "bader_charge_e": 2.12, "mean_born_charge_e": 4.0, "shift_against_O_pm_per_MV_per_cm": 1.51}, "Zr": {"coordination": 6.9, "bond_A": 2.15, "bader_charge_e": 2.69, "mean_born_charge_e": 5.44, "shift_against_O_pm_per_MV_per_cm": 1.57}, "O": {"coordination": 3.5, "bond_A": 2.15, "bader_charge_e": -1.35, "mean_born_charge_e": -2.72}}, "mean_stress_in_the_plane_GPa": -7.0, "anions'_mean_tetragonal_shift_along_a_b_c_A": [0.22, 0.0, 0.0], "vacancies'_and_guest_anions'_sites": [{"what": "anion vacancy", "bonded_sites": ["Sc", "Zr", "Zr", "Zr"], "nearest_dopant_A": 2.0}], "effective_polar_frequency_per_cm": 249, "ions'_part_of_the_permittivity_33": {"linear": 42.2, "between fields of ±1 MV/cm": 42.2}}}, "monoclinic (P2₁/c)": {"orientation": "It has its long axis (when stress-free) along the film's normal and its twofold axis in the film's plane.", "mean_static_permittivity": {"r²SCAN+rVV10": 18.4, "r²SCAN": 18.7, "PBEsol": 19.2, "LDA": 18.2}, "static_permittivity_normal_to_the_film": {"r²SCAN+rVV10": 16.0, "r²SCAN": 16.2, "PBEsol": 16.5, "LDA": 15.7}, "static_permittivity's_principal_values": {"r²SCAN+rVV10": [15.8, 19.4, 20.1], "r²SCAN": [16.0, 19.9, 20.4], "PBEsol": [16.3, 20.2, 21.1], "LDA": [15.6, 19.0, 20.0]}, "mean_optical_permittivity": {"r²SCAN+rVV10": 4.86, "r²SCAN": 4.83, "PBEsol": 5.28, "LDA": 5.27}, "gap_eV": {"r²SCAN+rVV10": 3.94, "r²SCAN": 3.99, "PBEsol": 3.53, "LDA": 3.48, "HSE06": 5.06}, "lattice_constants_A": {"r²SCAN+rVV10": [5.155, 4.959, 5.37], "r²SCAN": [5.171, 4.969, 5.399], "PBEsol": [5.141, 4.949, 5.373], "LDA": [5.097, 4.915, 5.328]}, "what_explains_them_in_r²SCAN+rVV10": {"angles_deg": [97.9, 90.0, 90.0], "volume_per_cation_site_A3": 33.99, "density_g_per_cm3": 5.854, "by_element": {"Sc": {"coordination": 6.2, "bond_A": 2.109, "bader_charge_e": 2.1, "mean_born_charge_e": 3.92, "shift_against_O_pm_per_MV_per_cm": 0.49}, "Zr": {"coordination": 6.6, "bond_A": 2.12, "bader_charge_e": 2.67, "mean_born_charge_e": 5.28, "shift_against_O_pm_per_MV_per_cm": 0.45}, "O": {"coordination": 3.4, "bond_A": 2.119, "bader_charge_e": -1.34, "mean_born_charge_e": -2.64}}, "mean_stress_in_the_plane_GPa": -9.5, "vacancies'_and_guest_anions'_sites": [{"what": "anion vacancy", "bonded_sites": ["Sc", "Zr", "Zr"], "nearest_dopant_A": 2.0}], "effective_polar_frequency_per_cm": 369, "ions'_part_of_the_permittivity_33": {"linear": 11.3, "between fields of ±1 MV/cm": 11.3}}}}, "changes": {"from": "ZrO2 with Sc on 6.25% of the cation sites and compensating vacancies on 1.56% of the O sites, as a (001) film at 0% biaxial strain", "the polar phase's static permittivity normal to the film": {"r²SCAN+rVV10": -0.4, "r²SCAN": -0.7, "PBEsol": -0.3, "LDA": 0.5, "methods_agree_on_the_sign": "no"}, "the polar phase's e33, in C/m²": {"r²SCAN+rVV10": 0.67, "r²SCAN": 0.71, "PBEsol": 0.66, "LDA": 0.62, "methods_agree_on_the_sign": "yes"}, "the polar phase's d33 with its plane clamped, in pm/V": {"r²SCAN+rVV10": 1.92, "r²SCAN": 1.99, "PBEsol": 1.96, "LDA": 1.86, "methods_agree_on_the_sign": "yes"}, "the tetragonal phase's static permittivity normal to the film, with its fourfold axis in the film's plane": {"r²SCAN+rVV10": -15.5, "r²SCAN": -21.2, "PBEsol": -19.4, "LDA": -11.6, "methods_agree_on_the_sign": "yes"}, "the monoclinic phase's static permittivity normal to the film, with its long axis (when stress-free) along the film's normal and its twofold axis in the film's plane": {"r²SCAN+rVV10": -0.4, "r²SCAN": -0.6, "PBEsol": -0.6, "LDA": -0.4, "methods_agree_on_the_sign": "yes"}}, "r²SCAN+rVV10_structure_of_the_polar_phase": {"cell_A": [[10.31, 0.0, 0.0], [0.0, 9.918, 0.0], [0.044, 0.02, 10.324]], "fractional_positions": {"Sc": "0.9844 0.9940 0.9979; 0.7745 0.4719 0.7404", "Zr": "0.9831 0.9903 0.5030; 0.0131 0.7591 0.7552; 0.0166 0.7611 0.2508; 0.9808 0.4912 0.9986; 0.9841 0.4909 0.4994; 0.0169 0.2573 0.7515; 0.0169 0.2581 0.2476; 0.7660 0.9877 0.7507; 0.7688 0.9937 0.2518; 0.7440 0.7663 0.0151; 0.7351 0.7577 0.4997; 0.7666 0.4904 0.2527; 0.7365 0.2586 0.0014; 0.7345 0.2577 0.4989; 0.4858 0.9906 0.9947; 0.4839 0.9945 0.4963; 0.4993 0.7645 0.7391; 0.5148 0.7599 0.2489; 0.4875 0.4905 0.0019; 0.4859 0.4885 0.5021; 0.5184 0.2612 0.7519; 0.5155 0.2600 0.2495; 0.2601 0.9934 0.7501; 0.2653 0.9907 0.2473; 0.2314 0.7613 0.0012; 0.2306 0.7591 0.4991; 0.2675 0.4892 0.7514; 0.2662 0.4909 0.2500; 0.2324 0.2600 0.0024; 0.2335 0.2598 0.4994", "O": "0.8650 0.8546 0.8781; 0.8790 0.8494 0.6272; 0.8695 0.8542 0.3771; 0.8821 0.8556 0.1301; 0.9071 0.5992 0.8264; 0.8155 0.5861 0.5660; 0.9351 0.5893 0.3195; 0.8152 0.5899 0.0742; 0.8737 0.3472 0.8745; 0.8830 0.3493 0.6236; 0.8688 0.3532 0.3743; 0.8820 0.3564 0.1248; 0.9356 0.0843 0.8089; 0.8120 0.0846 0.5677; 0.9351 0.0901 0.3228; 0.8171 0.0911 0.0723; 0.6205 0.8618 0.8702; 0.6279 0.8956 0.6237; 0.6180 0.8954 0.3737; 0.6325 0.9009 0.1240; 0.5718 0.6557 0.5805; 0.6841 0.6625 0.3186; 0.5716 0.6613 0.0663; 0.6246 0.4017 0.8737; 0.6320 0.3915 0.6236; 0.6185 0.3966 0.3751; 0.6324 0.3954 0.1260; 0.6812 0.1540 0.8250; 0.5642 0.1615 0.5684; 0.6837 0.1626 0.3184; 0.5637 0.1620 0.0659; 0.3628 0.8548 0.8711; 0.3762 0.8579 0.6198; 0.3673 0.8533 0.3721; 0.3845 0.8543 0.1207; 0.4456 0.5901 0.8197; 0.3208 0.5939 0.5746; 0.4353 0.5898 0.3215; 0.3184 0.5907 0.0694; 0.3719 0.3542 0.8753; 0.3821 0.3536 0.6256; 0.3694 0.3548 0.3757; 0.3809 0.3537 0.1256; 0.4385 0.0825 0.8119; 0.3131 0.0889 0.5655; 0.4356 0.0882 0.3159; 0.3184 0.0868 0.0632; 0.1166 0.8958 0.8748; 0.1287 0.8954 0.6256; 0.1182 0.8977 0.3758; 0.1335 0.8944 0.1265; 0.1804 0.6575 0.8198; 0.0655 0.6599 0.5720; 0.1842 0.6608 0.3205; 0.0640 0.6614 0.0680; 0.1191 0.3993 0.8746; 0.1333 0.3977 0.6254; 0.1187 0.3960 0.3739; 0.1314 0.3997 0.1244; 0.1880 0.1656 0.8181; 0.0651 0.1620 0.5671; 0.1871 0.1630 0.3154; 0.0680 0.1626 0.0688"}}, "notes_on_the_results": {"doubts": ["The methods disagree widely on the polar phase's e33, in C/m²: from -0.95 to -0.55."]}, "run_times": ["one phase's search with PET-MAD, and its r²SCAN+rVV10 relaxations in our DFT code, 6 runs (95 atoms): 505 to 1,779 s each on 4 vCPUs (AMD EPYC).", "one phase's r²SCAN+rVV10 relaxations in our DFT code as a clamped film, with starts and steps from PET-MAD, 3 runs (95 atoms): 109 to 395 s each on 8 vCPUs (AMD EPYC, Intel Xeon).", "r²SCAN+rVV10 relaxations and responses to fields and strains, for 3 phases, in our DFT code (95 atoms): 4,194 s on 16 vCPUs (AMD EPYC 9755).", "the phases relaxed again in r²SCAN, in our DFT code, with steps from PET-MAD (95 atoms): 225 s on 8 vCPUs (AMD EPYC 9755).", "r²SCAN relaxations and responses to fields and strains, for 3 phases, in our DFT code (95 atoms): 2,103 s on 16 vCPUs (AMD EPYC 9755).", "the phases relaxed again in PBEsol, in our DFT code, with steps from PET-MAD (95 atoms): 126 s on 8 vCPUs (AMD EPYC).", "PBEsol relaxations and responses to fields and strains, for 3 phases, in our DFT code (95 atoms): 862 s on 16 vCPUs (AMD EPYC 9R45).", "the phases relaxed again in LDA, in our DFT code, with steps from PET-MAD (95 atoms): 160 s on 8 vCPUs (Intel Xeon).", "LDA relaxations and responses to fields and strains, for 3 phases, in our DFT code (95 atoms): 1,618 s on 16 vCPUs (AMD EPYC 9755).", "HSE06 single points in our DFT code, with a search for lower electronic states (95 atoms): 463 s on 16 vCPUs (AMD EPYC)."]}